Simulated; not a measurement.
{"material": "HfO2 with Lu on 3.12% of the cation sites and Nb on 3.12% of the cation sites, stress-free", "series": ["Fluorite oxides with 1 Lu on cation sites and 1 Nb on cation sites, in a cell of 32 formula units, stress-free: the host changes", "HfO2 with 1 X on cation sites and 1 Nb on cation sites, in a cell of 32 formula units, stress-free: the element X changes", "HfO2 with n Lu on cation sites and n Nb on cation sites, in a cell of 32 formula units, stress-free: the number n changes"], "method": "Plane-wave PAW DFT in our DFT code, with static nuclei, in a neutral periodic cell of 32 formula units, Hf30LuNbO64. Structures were searched with the learned potential PET-MAD, which also proposed the steps, and relaxed on r²SCAN+rVV10's forces at the k-point (¼, ¼, ¼). Values in r²SCAN, PBEsol and LDA are each relaxed again in that functional, on its own lattice, and HSE06's are single points on the r²SCAN+rVV10 structures. Energies, gaps and charges are taken on four k-points that include Γ, after a search for lower electronic states, which also tries spin in the main method, and in the others if the gap is narrow. A gap is between the last filled and the first empty level there, a defect's included. The smooth cutoff is centred at 570 eV, or 510 eV in HSE06. The cell's edges are free and its angles held. The polar phase's long axis is a, its polar and spacer layers alternate along b, and its polar axis is c. Space groups are those of the pure oxides. The starting state was tested for a plateau by relaxing its atoms further, towards 0.001 eV/Å, and then its cell if they moved, and any fall of over 0.5 meV per formula unit was kept. The reversed states and any minimum on a route weren't tested so. The cations are in one fixed quasi-random arrangement. Coordinations are Hoppe's effective ones, with their weighted bond lengths. The dopants' and vacancies' sites aren't searched again in the reversed state, so it can differ in energy. Uniform reversal is a climbing elastic band on which the rows of anions along c are held in step, as is the ions' net shift along a and b. The atoms are otherwise free. A barrier is its top over the starting state. That top wasn't tested for a second unstable direction, so a lower way may lie beside it. The polarisation is half the charge that a reversal moves along c, by Berry phases. Those phases, and the images' and the reversed state's energies, are at (¼, ¼, ¼). The steepest slope is the field along c at which the band's own path would run downhill throughout. Nothing is relaxed in a field, so it only estimates the intrinsic coercive field. Real films switch by nuclei and moving walls, at lower fields. The free path holds no atoms, and its barrier depends on the cell's size. It was searched with PET-MAD, on which its way between the saddles rests. The other methods have only the saddle that is highest in the main one.", "known_errors": ["The checks against measurements give mean differences, for r²SCAN+rVV10 unless another method is named. Our marks were set beforehand. A value's is in brackets, and changes between compositions or stresses have to be within 50% of their size, with 80% going the right way.", "The polarisation by the tetragonal route, against spontaneous ones inferred from Y-doped HfO2 films: 12% off on 3 values (mark 20%). This met our marks.", "That polarisation, against √3 times the remanent one of (111) HfO2 films with Ce, Y or Zr: 2.1 times as large on 5 values (mark 20%); the changes are 46% off; 2 of 2 go the right way. This missed our marks. A remanent value counts only the part of a film that is polar and switches.", "The steepest slope of a uniform reversal's energy against its polarisation, on the route where it's least, against the coercive fields along c of (111) HfO2 films with Ce, Y or Zr: 7.7 times as large on 5 values (mark 50%). This missed our marks. Films switch by nuclei and moving walls.", "Barriers have no measured values. Other dopants weren't checked, nor the effects of vacancies or strain.", "VASP's r²SCAN+rVV10 differs by 4% on 22 barriers (of 74 meV per formula unit on average).", "In undoped crystals, on 24 barriers (of 106 meV per formula unit on average), the differences from the RPA are 5% for r²SCAN+rVV10, 7% for r²SCAN, 5% for PBEsol, 9% for LDA and 12% for HSE06.", "The free path is searched twice, the second time harder, and the lower sound one is kept. ", "Our DFT code warns that the Berry phases' mesh is coarse, but 2×2×4 k-points changed 15 polarisations by 0.3% at most.", "Another quasi-random arrangement of the dopants changed 48 uniform barriers by 11% on average, and 37 meV per formula unit at most."], "starting_state": {"r²SCAN+rVV10": {"a_b_c_A": [5.234, 5.021, 5.046], "volume_per_cation_site_A3": 33.15, "by_element": {"Lu": {"coordination": 6.8, "bond_A": 2.225, "bader_charge_e": 2.22}, "Hf": {"coordination": 6.8, "bond_A": 2.131, "bader_charge_e": 2.73}, "Nb": {"coordination": 6.5, "bond_A": 2.045, "bader_charge_e": 2.88}, "O": {"coordination": 3.4, "bond_A": 2.129, "bader_charge_e": -1.36}}, "mean_anion_shifts_from_fluorite_A": {"tetragonal_along_a": 0.352, "polar_along_c": 0.286, "antipolar_along_c": 0.285}}, "gap_eV": {"r²SCAN+rVV10": 3.5, "HSE06": 4.63}}, "uniform_reversal": {"by the tetragonal structure": {"motion": "The threefold oxygens go back through their fluorite sites, and the same layers end polar.", "barrier_meV_per_formula_unit": {"r²SCAN+rVV10": 77.6, "r²SCAN": 76.1, "PBEsol": 72.8, "LDA": 72.9, "HSE06": 70.9}, "polarisation_uC_per_cm2": {"r²SCAN+rVV10": 53.9, "r²SCAN": 52.0, "PBEsol": 54.4, "LDA": 56.9}, "steepest_slope_as_a_field_there_and_back_MV_per_cm": {"r²SCAN+rVV10": [18.5, 18.1], "r²SCAN": [17.7, 17.1], "PBEsol": [17.3, 17.0], "LDA": [18.3, 18.3]}, "reversed_state's_energy_meV_per_formula_unit": {"r²SCAN+rVV10": -1.1, "r²SCAN": -1.1, "PBEsol": -1.0, "LDA": -0.9}, "r²SCAN+rVV10": {"tetragonal_minimum": "yes", "anions'_mean_travel_against_the_cations_A": 0.572, "effective_charge_of_an_anion_over_that_travel_e": -1.95, "images": {"charge_switched_uC_per_cm2": [0.0, 7.2, 14.2, 21.1, 28.3, 34.7, 53.8, 72.7, 79.1, 86.5, 93.7, 100.6, 107.8], "energy_meV_per_formula_unit": [0.0, 9.8, 33.1, 58.4, 74.0, 77.6, 71.4, 76.8, 73.2, 57.6, 32.0, 8.8, -1.1], "largest_force_left_eV_per_A": 0.03}}, "top": {"r²SCAN+rVV10": {"a_b_c_A": [5.204, 5.053, 5.057], "volume_per_cation_site_A3": 33.24, "by_element": {"Lu": {"coordination": 7.2, "bond_A": 2.251, "bader_charge_e": 2.23}, "Hf": {"coordination": 6.4, "bond_A": 2.126, "bader_charge_e": 2.74}, "Nb": {"coordination": 4.7, "bond_A": 1.953, "bader_charge_e": 2.86}, "O": {"coordination": 3.2, "bond_A": 2.122, "bader_charge_e": -1.36}}, "mean_anion_shifts_from_fluorite_A": {"tetragonal_along_a": 0.291, "polar_along_c": 0.093, "antipolar_along_c": 0.062}}, "gap_eV": {"r²SCAN+rVV10": 3.69, "HSE06": 4.91}}}, "with the layers changing roles": {"motion": "The spacer layers turn polar as the polar ones turn into spacers. Halfway is the Pbcn structure, or the tetragonal one where the antipolar shift vanishes.", "barrier_meV_per_formula_unit": {"r²SCAN+rVV10": 88.0, "r²SCAN": 60.4, "PBEsol": 85.3, "LDA": 130.7, "HSE06": 45.9}, "HSE06_along_the_band": {"about": "The r²SCAN+rVV10 top is image 8, where the start is 0. HSE06 was run on each inner image whose r²SCAN+rVV10 energy over the start is positive and exceeds 80% of HSE06's at that top, and its highest counts as its top. Its own path wasn't relaxed.", "energy_by_image_meV_per_formula_unit": {"2": 30.1, "3": 43.8, "4": 40.0, "5": 15.2, "6": -5.9, "7": 15.6, "8": 42.4, "9": 45.9, "10": 31.3}}, "another_way": "In r²SCAN+rVV10 this band keeps an antipolar shift halfway, as the Pbcn structure does. A second band to the same state, begun by the tetragonal structure, has a barrier of 78.9 meV per formula unit. So this route's other values aren't for the lowest way to that state.", "polarisation_uC_per_cm2": {"r²SCAN+rVV10": 53.9, "r²SCAN": 52.0, "PBEsol": 54.4, "LDA": 56.9}, "steepest_slope_as_a_field_there_and_back_MV_per_cm": {"r²SCAN+rVV10": [16.1, 16.4], "r²SCAN": [18.3, 17.1], "PBEsol": [15.6, 15.8], "LDA": [20.8, 21.0]}, "reversed_state's_energy_meV_per_formula_unit": {"r²SCAN+rVV10": 0.3, "r²SCAN": 0.3, "PBEsol": 0.2, "LDA": 0.2}, "antipolar_shift_near_halfway_A": {"r²SCAN+rVV10": 0.4, "r²SCAN": 0.41, "PBEsol": 0.4, "LDA": 0.39}, "r²SCAN+rVV10": {"anions'_mean_travel_against_the_cations_A": 0.571, "effective_charge_of_an_anion_over_that_travel_e": -1.95, "images": {"charge_switched_uC_per_cm2": [0.0, 10.0, 20.8, 30.5, 39.4, 48.4, 53.9, 59.4, 68.6, 77.0, 86.7, 97.6, 107.8], "energy_meV_per_formula_unit": [0.0, 15.8, 50.9, 77.1, 86.5, 75.8, 64.7, 76.1, 88.0, 79.1, 52.3, 16.5, 0.3], "largest_force_left_eV_per_A": 0.05}}, "top": {"r²SCAN+rVV10": {"a_b_c_A": [5.514, 4.994, 5.122], "volume_per_cation_site_A3": 35.26, "by_element": {"Lu": {"coordination": 6.1, "bond_A": 2.206, "bader_charge_e": 2.23}, "Hf": {"coordination": 5.8, "bond_A": 2.086, "bader_charge_e": 2.74}, "Nb": {"coordination": 5.6, "bond_A": 1.982, "bader_charge_e": 2.9}, "O": {"coordination": 2.9, "bond_A": 2.084, "bader_charge_e": -1.36}}, "mean_anion_shifts_from_fluorite_A": {"tetragonal_along_a": 0.484, "polar_along_c": -0.089, "antipolar_along_c": 0.315}}, "gap_eV": {"r²SCAN+rVV10": 3.96, "HSE06": 5.1}}}, "across the cation planes": {"motion": "The threefold oxygens go on through a plane of cations, by the Pbcm structure. That moves charge the opposite way to the other two routes.", "barrier_meV_per_formula_unit": {"r²SCAN+rVV10": 163.8, "r²SCAN": 177.5, "PBEsol": 164.0, "LDA": 159.1, "HSE06": 194.2}, "polarisation_uC_per_cm2": {"r²SCAN+rVV10": 68.1, "r²SCAN": 69.3, "PBEsol": 67.7, "LDA": 67.2}, "steepest_slope_as_a_field_there_and_back_MV_per_cm": {"r²SCAN+rVV10": [18.2, 18.5], "r²SCAN": [19.1, 19.4], "PBEsol": [19.5, 19.9], "LDA": [21.7, 21.4]}, "reversed_state's_energy_meV_per_formula_unit": {"r²SCAN+rVV10": 0.3, "r²SCAN": 0.4, "PBEsol": 0.3, "LDA": 0.2}, "r²SCAN+rVV10": {"anions'_mean_travel_against_the_cations_A": 0.69, "effective_charge_of_an_anion_over_that_travel_e": -2.04, "images": {"charge_switched_uC_per_cm2": [0.0, 8.1, 18.5, 32.1, 48.8, 68.6, 87.6, 103.8, 117.4, 128.0, 136.1], "energy_meV_per_formula_unit": [0.0, 10.3, 42.8, 94.0, 143.7, 163.6, 144.3, 95.5, 43.8, 10.4, 0.3], "largest_force_left_eV_per_A": 0.04}}, "top": {"r²SCAN+rVV10": {"a_b_c_A": [5.254, 4.968, 4.956], "volume_per_cation_site_A3": 32.34, "by_element": {"Lu": {"coordination": 6.5, "bond_A": 2.226, "bader_charge_e": 2.21}, "Hf": {"coordination": 6.3, "bond_A": 2.117, "bader_charge_e": 2.72}, "Nb": {"coordination": 5.7, "bond_A": 2.006, "bader_charge_e": 2.86}, "O": {"coordination": 3.1, "bond_A": 2.104, "bader_charge_e": -1.35}}, "mean_anion_shifts_from_fluorite_A": {"tetragonal_along_a": 0.374, "polar_along_c": 0.623, "antipolar_along_c": 0.622}}, "gap_eV": {"r²SCAN+rVV10": 3.7, "HSE06": 4.8}}}}, "easiest_uniform_route": {"r²SCAN+rVV10": "by the tetragonal structure or with the layers changing roles (within 2 meV)", "r²SCAN": "with the layers changing roles", "note": "r²SCAN+rVV10 counts the second band with the layers changing roles. The other methods have only the first bands."}, "lowest_free_path_found": {"search": "PET-MAD relaxed 14 paths, towards 3 reversed states. The one that was kept, by its r²SCAN+rVV10 top, began as the route across the cation planes, taken by single rows of oxygen. It has 5 high summits in PET-MAD, of which r²SCAN+rVV10 refined 1. No path began from the second, lower band with the layers changing roles, which might have led to a lower one.", "barrier_meV_per_formula_unit": {"r²SCAN+rVV10": 58.9, "r²SCAN": 63.1, "PBEsol": 58.0, "LDA": 58.0}, "PET-MAD": {"deepest_well_on_the_way_under_both_polar_states_meV_per_formula_unit": 12}, "r²SCAN+rVV10": {"barrier_eV_per_cell": 1.88, "barrier_over_the_lowest_uniform_one": 0.76, "rows_of_oxygen_at_the_top": {"under a fifth of the way": 5, "on their way": 3, "over four fifths of the way": 0}}, "top": {"r²SCAN+rVV10": {"a_b_c_A": [5.228, 4.991, 5.044], "volume_per_cation_site_A3": 32.9, "by_element": {"Lu": {"coordination": 6.8, "bond_A": 2.222, "bader_charge_e": 2.22}, "Hf": {"coordination": 6.7, "bond_A": 2.128, "bader_charge_e": 2.73}, "Nb": {"coordination": 6.4, "bond_A": 2.038, "bader_charge_e": 2.88}, "O": {"coordination": 3.3, "bond_A": 2.123, "bader_charge_e": -1.36}}, "mean_anion_shifts_from_fluorite_A": {"tetragonal_along_a": 0.351, "polar_along_c": 0.451, "antipolar_along_c": 0.453}}, "gap_eV": {"r²SCAN+rVV10": 3.61, "HSE06": 4.73}}}, "changes": {"from": "HfO2, stress-free", "the barrier to uniform reversal by the tetragonal structure, in meV per formula unit": {"r²SCAN+rVV10": -8.0, "r²SCAN": -8.5, "PBEsol": -7.0, "LDA": -6.0, "HSE06": -9.3, "methods_agree_on_the_sign": "yes"}, "the barrier to uniform reversal with the layers changing roles, in meV per formula unit": {"r²SCAN+rVV10": -4.8, "r²SCAN": -5.1, "PBEsol": -5.0, "LDA": -3.9, "HSE06": -6.1, "methods_agree_on_the_sign": "yes"}, "the barrier to uniform reversal across the cation planes, in meV per formula unit": {"r²SCAN+rVV10": -3.9, "r²SCAN": -4.5, "PBEsol": -6.5, "LDA": -7.1, "HSE06": -5.9, "methods_agree_on_the_sign": "yes"}, "the barrier on the lowest free path found, in meV per formula unit": {"r²SCAN+rVV10": -2.0, "PBEsol": -2.0, "LDA": -1.7, "methods_agree_on_the_sign": "too close to tell"}, "the polarisation that reverses by the tetragonal structure, in μC/cm²": {"r²SCAN+rVV10": 0.0, "r²SCAN": -0.2, "PBEsol": 0.0, "LDA": 0.0, "methods_agree_on_the_sign": "too close to tell"}, "the polarisation that reverses across the cation planes, in μC/cm²": {"r²SCAN+rVV10": -0.1, "r²SCAN": 0.0, "PBEsol": 0.0, "LDA": -0.2, "methods_agree_on_the_sign": "too close to tell"}}, "r²SCAN+rVV10_structure_at_the_top_by_the_tetragonal_structure": {"cell_A": [[10.408, 0.0, 0.0], [0.0, 10.106, 0.0], [0.0, 0.0, 10.113]], "fractional_positions": {"Lu": "0.0035 0.9994 0.0160", "Hf": "0.0057 0.0042 0.5140; 0.9915 0.2471 0.2612; 0.9997 0.2482 0.7637; 0.0000 0.4999 0.0137; 0.0007 0.5048 0.5162; 0.9937 0.7504 0.2653; 0.9989 0.7511 0.7676; 0.2443 0.0022 0.2609; 0.2444 0.0001 0.7623; 0.2527 0.2433 0.0085; 0.2564 0.2471 0.5127; 0.2446 0.5005 0.7622; 0.2567 0.7495 0.0138; 0.2532 0.7470 0.5117; 0.5033 0.0023 0.0126; 0.5052 0.9991 0.5115; 0.4974 0.2465 0.2643; 0.4956 0.2465 0.7633; 0.5077 0.5050 0.0087; 0.5088 0.4975 0.5134; 0.4987 0.7494 0.2591; 0.4927 0.7470 0.7590; 0.7452 0.0055 0.2611; 0.7479 0.0005 0.7652; 0.7551 0.2464 0.0105; 0.7576 0.2480 0.5162; 0.7438 0.5039 0.2628; 0.7473 0.5032 0.7636; 0.7557 0.7526 0.0111; 0.7542 0.7522 0.5152", "Nb": "0.2439 0.4998 0.2605", "O": "0.1461 0.1324 0.1447; 0.1014 0.1409 0.3943; 0.1508 0.1280 0.6392; 0.1106 0.1367 0.8886; 0.0883 0.3853 0.1550; 0.1660 0.3951 0.3988; 0.0964 0.3802 0.6451; 0.1564 0.3867 0.9023; 0.1555 0.6217 0.1468; 0.0980 0.6382 0.3969; 0.1487 0.6302 0.6443; 0.1005 0.6328 0.8986; 0.1048 0.8714 0.1563; 0.1610 0.8937 0.4094; 0.0927 0.8842 0.6533; 0.1574 0.8789 0.8979; 0.3954 0.1267 0.1374; 0.3527 0.1137 0.3906; 0.3998 0.1187 0.6388; 0.3545 0.1142 0.8897; 0.3319 0.3704 0.1611; 0.4112 0.3579 0.4093; 0.3440 0.3634 0.6575; 0.4080 0.3599 0.9106; 0.3999 0.6224 0.1354; 0.3427 0.6114 0.3811; 0.3981 0.6191 0.6320; 0.3521 0.6169 0.8863; 0.3495 0.8713 0.1519; 0.4096 0.8549 0.4073; 0.3425 0.8634 0.6543; 0.4075 0.8605 0.9054; 0.6439 0.1346 0.1410; 0.6022 0.1283 0.3898; 0.6498 0.1289 0.6409; 0.6025 0.1331 0.8922; 0.5843 0.3907 0.1574; 0.6605 0.3822 0.4031; 0.5953 0.3821 0.6542; 0.6577 0.3879 0.9048; 0.6497 0.6336 0.1386; 0.5966 0.6269 0.3871; 0.6488 0.6282 0.6379; 0.6028 0.6343 0.8872; 0.5959 0.8871 0.1522; 0.6572 0.8826 0.3998; 0.5944 0.8808 0.6506; 0.6536 0.8885 0.9039; 0.8880 0.1249 0.1443; 0.8517 0.1178 0.3937; 0.9011 0.1246 0.6403; 0.8524 0.1225 0.8867; 0.8389 0.3712 0.1477; 0.9112 0.3669 0.4013; 0.8463 0.3724 0.6487; 0.9073 0.3650 0.8997; 0.9010 0.6205 0.1448; 0.8475 0.6184 0.3954; 0.8992 0.6231 0.6458; 0.8505 0.6144 0.8970; 0.8453 0.8675 0.1533; 0.9087 0.8664 0.4034; 0.8448 0.8720 0.6477; 0.8968 0.8625 0.8954"}}, "run_times": ["tighter r²SCAN+rVV10 relaxations of the phases in our DFT code, 15 runs (96 atoms): 71 to 264 s each on 8 vCPUs (AMD EPYC, Intel Xeon).", "one route's r²SCAN+rVV10 relaxations and elastic bands in our DFT code, with starts and steps from PET-MAD, 4 runs (96 atoms): 589 to 1,477 s each on 8 vCPUs (AMD EPYC, Intel Xeon).", "a search for paths with PET-MAD, and its r²SCAN+rVV10 saddles in our DFT code, 2 runs (96 atoms): 806 to 1,269 s each on 16 vCPUs (Intel Xeon).", "r²SCAN+rVV10 single points in our DFT code, with a search for lower electronic states and Bader charges (96 atoms): 1,785 s on 16 vCPUs (Intel Xeon).", "the phases, bands and saddle relaxed again in r²SCAN, in our DFT code, with steps from PET-MAD (96 atoms): 10,560 s on 8 vCPUs (Intel Xeon).", "tighter r²SCAN relaxations of the phases in our DFT code (96 atoms): 603 s on 8 vCPUs (Intel Xeon).", "r²SCAN single points in our DFT code, with a search for lower electronic states (96 atoms): 3,784 s on 8 vCPUs (Intel Xeon).", "the phases, bands and saddle relaxed again in PBEsol, in our DFT code, with steps from PET-MAD (96 atoms): 8,055 s on 8 vCPUs (Intel Xeon).", "tighter PBEsol relaxations of the phases in our DFT code (96 atoms): 1,102 s on 8 vCPUs (Intel Xeon).", "PBEsol single points in our DFT code, with a search for lower electronic states (96 atoms): 617 s on 8 vCPUs (Intel Xeon).", "the phases, bands and saddle relaxed again in LDA, in our DFT code, with steps from PET-MAD (96 atoms): 9,279 s on 8 vCPUs (Intel Xeon).", "tighter LDA relaxations of the phases in our DFT code (96 atoms): 287 s on 8 vCPUs (AMD EPYC).", "LDA single points in our DFT code, with a search for lower electronic states (96 atoms): 176 s on 8 vCPUs (AMD EPYC).", "HSE06 single points in our DFT code, with a search for lower electronic states (96 atoms): 4,230 s on 16 vCPUs (AMD EPYC).", "r²SCAN+rVV10 single points in our DFT code, with a search for lower electronic states and Berry phases (96 atoms): 2,302 s on 16 vCPUs (Intel Xeon).", "r²SCAN single points in our DFT code, with a search for lower electronic states and Berry phases (96 atoms): 3,555 s on 8 vCPUs (Intel Xeon).", "PBEsol single points in our DFT code, with a search for lower electronic states and Berry phases (96 atoms): 2,288 s on 8 vCPUs (Intel Xeon).", "LDA single points in our DFT code, with a search for lower electronic states and Berry phases (96 atoms): 1,041 s on 8 vCPUs (Intel Xeon).", "r²SCAN+rVV10 single points in our DFT code, with a search for lower electronic states, 3 runs (96 atoms): 207 to 644 s each on 16 vCPUs (Intel Xeon, Intel Xeon 6975P-C).", "HSE06 single points in our DFT code, with a search for lower electronic states (96 atoms): 102 s on one H100."]}